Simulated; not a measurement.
{"formula": "PbCdMnF6", "space_group": "P-31c", "property": "effective masses", "method": {"name": "r²SCAN+U without spin–orbit coupling or phonons, as the bare bands' conductivity masses, averaged over each edge's carriers at 300 K", "program": "The DFT code and BoltzTraP2 26.3.1", "known_error": "We have no test on magnets, whose masses depend strongly on the functional and the U."}, "notes": ["A carrier's mass is the harmonic mean over directions.", "The distance to the next band is the least at one k-point, among the states within 0.1 eV of the edge.", "A density-of-states mass is that of one band with both spins which would hold as many carriers.", "Spin–orbit coupling on its heavy atoms can change the masses markedly.", "The moments are held in their order, which a real crystal may have lost at 300 K. Another order, even of nearly the same energy, can halve or double a heavy mass.", "These masses can depend strongly on the U, and with the same U two codes differed by a quarter in one of our tests. Real carriers in such a crystal may hop as small polarons, which are left out.", "Coordinates of k are in the reciprocal axes of the conventional cell.", "The remaining notes are on the crystal's structure and ground state.", "In our tests on five chlorides and bromides, the gap in r²SCAN with a U was up to 1.5 eV too narrow. We have tested no fluoride, whose gap may be several eV too narrow.", "With spin–orbit coupling a gap in r²SCAN+U is usually too narrow, so it needn't be nearer the real one than the gap without.", "r²SCAN+U can choose the wrong magnetic order, or give one to a crystal that really has none."], "caution": "The crystal's structure or ground state is in some doubt; see the notes after the results.", "values": {"electron_mass_mₑ": 0.68, "electron_masses_by_direction_mₑ": {"in the ab plane": 0.64, "along c": 0.78}, "electron_density_of_states_mass_mₑ": 0.42, "effective_density_of_conduction_states_at_300_K_per_cm3": 6.9e+18, "conduction_bottom_at": "Γ", "distance_to_the_next_conduction_band_of_its_spin_eV": 0.75, "distance_to_the_conduction_bottom_of_the_other_spin_eV": 0.17, "hole_mass_mₑ": 2.7, "hole_masses_by_direction_mₑ": {"in the ab plane": 2.7, "along c": 2.6}, "hole_density_of_states_mass_mₑ": 2.4, "effective_density_of_valence_states_at_300_K_per_cm3": 9.2e+19, "valence_top_at": "near k = (0.66, −0.32, 0.35)", "distance_to_the_next_valence_band_of_its_spin_eV": 0.1, "distance_to_the_valence_top_of_the_other_spin_eV": 1.61}, "structure": {"cell": {"a": 5.743, "c": 10.176}, "sites": [["Pb", "2b", 0, 0, 0], ["Cd", "2c", "1/3", "2/3", 0.25], ["Mn", "2d", "2/3", "1/3", 0.25], ["F", "12i", 0.0146, 0.3611, 0.6385]], "relaxed_in": "r²SCAN+U (U = 1.7 eV on Mn)", "starting_structure": "a calculated one from the Alexandria database"}, "ground_state": {"method": "r²SCAN+U", "program": "dft", "energy_above_hull_meV_per_atom": 46, "magnetic_order": "ferromagnetic", "kind_of_order_is_decided_in_this_method": false}, "notes_on_the_results": {"notes": ["The remaining notes are on the crystal's structure and ground state.", "The magnetic order is undecided, since the lowest states are too close to rank with confidence.", "The gap depends on the order: in r²SCAN+U and on the same k-points, another state, with opposed spins and no net moment, has a gap that is 0.20 eV wider."]}, "run_times": {"this_property": ["r²SCAN+U single point with band energies, 6 runs (18 atoms, 196 k-points, spin-polarised): from 12 s (bands at 1 k-point) to 91 s (bands at 320 k-points) on 16 vCPUs (Intel Xeon), summing to 4.4 min.", "BoltzTraP2, band interpolation and Boltzmann transport (18 atoms, 7 bands, 249 irreducible k-points): 5 s on 4 vCPUs (AMD EPYC).", "Together these used 71 vCPU-minutes."]}}